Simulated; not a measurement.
{"property": "binding energies and charge levels of a defect pair", "host": "α-quartz SiO₂", "formula": "SiO2", "space_group": "P3_221", "defect": "B on a site of Si next to an interstitial H", "symbol": "B_Si–H_i", "method": "The defects' values and the gaps are calculated by DFT, and not measured. The main ones are the hybrid HSE06's, with PBE0's and r²SCAN's beside them where those were obtained. The program is the DFT code, a plane-wave PAW code, at 420 eV, with one mean-value k-point in each supercell. In every functional the cell is held at r²SCAN's lattice, and the host's sites and the distances between them are r²SCAN's. At each charge r²SCAN relaxed many starts in the small cell (sites, bonds made or broken, spins and random moves), and the best of those in the main cell. HSE06 then relaxed the best few at the charges that might be stable, with further starts where a carrier might settle on one atom. PBE0, whose gap is wider, relaxed HSE06's lowest states again. Charged cells have Kumagai and Oba's correction (Phys. Rev. B 89, 195205), by our own code, with the static permittivity. Band edges are the perfect crystal's in the same functional, a hybrid's from a coarse mesh plus r²SCAN's change to a fine one, and they aren't shifted to the measured gap. As a check of the size, r²SCAN's lowest structures were relaxed again in the large cell. There is no spin–orbit coupling, dispersion term or vibrational energy. Each run's spin is collinear and fixed. Open shells with no net spin were tried only on dangling bonds in a covalent crystal, or where some moments had turned over by themselves. Holes on separate anions were mostly tried only with parallel spins, so their net spin is undecided.", "known_error": "Against 60 measured levels of pairs, most of them in Si and none a deep one in an oxide, this method's HSE06 missed by 0.09 eV on average and by at most 0.42, so close levels or spins may be in the wrong order, and 14 of the 60 came out metastable or at or beyond a band's edge. Against 18 measured binding energies HSE06 missed by 0.21 eV on average and by at most 0.74, nearly always binding too strongly. Other functionals' values weren't checked against measurements. Levels in wide-gap oxides and nitrides are probably less sure, since they move with the share of exact exchange. The large cell moved about 95% of r²SCAN's levels and bindings by 0.09 eV or less, though it tends to move a layered host's further. Searching 61 defects again, with three times the random moves, found a lower state in HSE06 for 5 of them, by 0.2 to 0.5 eV, and at 7 of 183 stable charges.", "definitions": "The two parts are nearest neighbours of their kinds of site, and an interstitial lies beside its partner or on an atom beside it. A binding energy is the separate parts' energy less the pair's, so it's positive where they attract. At a fixed charge the parts share it in the cheapest way that their counted states allow, which may leave a hole (h⁺) or an electron (e⁻) to the crystal. At a given Fermi level each has its own stable charge, and electrons come and go at that level. A neutral defect is the lowest of its neutral state and its charged ones with their carriers given to the crystal, at the band's edge or self-trapped. Each charge has the lowest sites, shape and spin that were found for it, so a level may join states on unlike sites. Levels are thermodynamic. Stable charges, structures and unlabelled values are HSE06's. A level at or just beyond an edge is of a localised state, and may lie inside the real gap, above all where HSE06's is too narrow. Another functional's values are for the same charges, from its own valence band, and may lie outside its own gap. They're left out where no such state was obtained in it, or its lowest isn't counted. A state isn't counted if a carrier has over 30% of its weight spread on the far half of the atoms, so shallow, hydrogen-like levels are missing, and such a donor or acceptor shows as charged across the gap. Nor is one in which the host breaks down at an extreme charge, by joining its anions with more holes than the parts bring or by further atoms leaving their sites, though most that have a milder charge's shape do count, as do most pairs with v_O at +2. Such states weren't searched in full. A state's energy is its cell's less the perfect cell's, with its electrons exchanged at the valence band's top and no reservoir for its atoms. Its nearest atoms are in Å from its middle. An atom's moment is the spin in its share of the cell, which can be a neighbour's dangling bond's. A small v is a vacancy.", "notes_with_values_in_HSE06_unless_they_name_another_method": ["Some of these results are doubtful; see the notes after them."], "band_gap_eV": {"HSE06": 7.78, "PBE0": 8.55, "r2SCAN": 6.6}, "binding_energies": {"at_fixed_charge": [{"reaction": "B_Si(0) + H_i(+1) → B_Si–H_i(+1)", "binding_eV": {"HSE06": 0.5, "PBE0": 0.48, "r2SCAN": 0.79, "r2SCAN_in_the_large_cell": 0.83}}, {"reaction": "B_Si(-1) + H_i(+1) → B_Si–H_i(0)", "binding_eV": {"HSE06": 2.28, "PBE0": 2.28, "r2SCAN": 2.31, "r2SCAN_in_the_large_cell": 2.32}}, {"reaction": "B_Si(-1) + H_i(-1) → B_Si–H_i(-2)", "binding_eV": {"HSE06": -1.22, "PBE0": -1.22, "r2SCAN": -1.23, "r2SCAN_in_the_large_cell": -1.2}}], "by_fermi_level_in_HSE06": [{"fermi_level": "the valence band's top", "reaction": "B_Si(+1) + H_i(+1) + e⁻ → B_Si–H_i(+1)", "doubt": "Undecided, since in HSE06 it would move by -0.7 eV with the rearranged states that aren't counted.", "binding_eV": {"HSE06": 0.23}}, {"fermi_level": "mid-gap", "reaction": "B_Si(-1) + H_i(+1) → B_Si–H_i(0)", "binding_eV": {"HSE06": 2.28}}, {"fermi_level": "the conduction band's bottom", "reaction": "B_Si(-1) + H_i(-1) → B_Si–H_i(-2)", "binding_eV": {"HSE06": -1.22}}], "between_neutral_defects_in_HSE06": {"binding_eV": {"HSE06": 5.96}, "with_their_carriers_in_the_crystal": []}}, "stable_charges_in_HSE06": [1, 0, -2], "charge_transition_levels": [{"transition": "(+1/0)", "above_valence_band_eV": {"HSE06": 0.11, "PBE0": 0.5, "r2SCAN": -0.35, "r2SCAN_in_the_large_cell": -0.31}, "below_conduction_band_in_HSE06_eV": 7.67}, {"transition": "(0/-2)", "above_valence_band_eV": {"HSE06": 6.87, "PBE0": 7.27, "r2SCAN": 5.97, "r2SCAN_in_the_large_cell": 5.97}, "below_conduction_band_in_HSE06_eV": 0.91}], "levels_of_metastable_charges_between": [{"transition": "(-1/-2)", "above_valence_band_eV": {"HSE06": 5.94, "r2SCAN": 5.15}, "below_conduction_band_in_HSE06_eV": 1.84}], "parts_alone": {"B_Si": {"stable_charges_in_HSE06": [1, 0, -1], "charge_transition_levels": [{"transition": "(+1/0)", "above_valence_band_eV": {"HSE06": 0.26, "PBE0": 0.63, "r2SCAN": -0.12, "r2SCAN_in_the_large_cell": -0.11}, "below_conduction_band_in_HSE06_eV": 7.52}, {"transition": "(0/-1)", "above_valence_band_eV": {"HSE06": 1.89, "PBE0": 2.29, "r2SCAN": 1.17, "r2SCAN_in_the_large_cell": 1.18}, "below_conduction_band_in_HSE06_eV": 5.89}]}, "H_i": {"stable_charges_in_HSE06": [1, -1], "charge_transition_levels": [{"transition": "(+1/-1)", "above_valence_band_eV": {"HSE06": 5.12, "PBE0": 5.52, "r2SCAN": 4.2, "r2SCAN_in_the_large_cell": 4.21}, "below_conduction_band_in_HSE06_eV": 2.66}], "levels_of_metastable_charges_between": [{"transition": "(+1/0)", "above_valence_band_eV": {"HSE06": 5.57, "PBE0": 5.96, "r2SCAN": 4.54, "r2SCAN_in_the_large_cell": 4.53}, "below_conduction_band_in_HSE06_eV": 2.21}, {"transition": "(0/-1)", "above_valence_band_eV": {"HSE06": 4.68, "PBE0": 5.08, "r2SCAN": 3.87, "r2SCAN_in_the_large_cell": 3.89}, "below_conduction_band_in_HSE06_eV": 3.11}]}}, "states": [{"method": "HSE06", "charge": 1, "stable_for_fermi_levels_eV": [0.0, 0.11], "net_spin_μB": 1, "structure": "One B lies on a 4-fold site of Si, with 4 O at 1.37 to 1.61 Å. One H lies between the sites, with 1 O at 0.98 Å. Those two atoms are 2.14 Å apart. Its largest moments, in μB, are 0.61 on O and 0.31 on O.", "energy_eV": {"HSE06": 465.821}, "of_which_Kumagai_Oba_correction_eV": 0.326, "nearest_atoms": ["B -0.95 -0.03 -0.50", "H 0.95 0.03 0.50", "O 0.14 -0.52 0.58", "O -1.67 -1.10 -0.96", "O -0.20 0.77 -1.40", "O -1.78 1.00 0.17", "O 2.84 1.06 0.28"]}, {"method": "HSE06", "charge": 0, "stable_for_fermi_levels_eV": [0.11, 6.87], "net_spin_μB": 0, "structure": "One B lies 0.61 Å from a 4-fold site of Si, with 3 O at 1.37 to 1.38 Å. One H lies between the sites, with 1 O at 0.96 Å. Those two atoms are 2.68 Å apart.", "energy_eV": {"HSE06": 465.934}, "of_which_Kumagai_Oba_correction_eV": 0, "nearest_atoms": ["B -1.16 0.17 -0.65", "H 1.16 -0.17 0.65", "O 0.40 -0.64 1.00", "O -1.75 0.99 0.26", "O -1.75 -1.03 -0.92", "O -0.08 0.57 -1.41", "Si 0.74 -2.11 1.60"], "next_state_found": {"method": "HSE06", "higher_by_eV": {"HSE06": 0.09}, "net_spin_μB": 0, "structure": "One B lies 0.61 Å from a 4-fold site of Si, with 3 O at 1.36 to 1.38 Å. One H lies between the sites, with 1 O at 0.96 Å. Those two atoms are 2.60 Å apart."}}, {"method": "HSE06", "charge": -1, "stable_for_fermi_levels_eV": null, "net_spin_μB": 1, "structure": "One B lies on a 4-fold site of Si, with 4 O at 1.46 to 1.48 Å. One H lies between the sites, with 7 O at 2.21 to 2.60 Å and 2 Si at 2.38 to 2.48 Å. Those two atoms are 2.69 Å apart. Its largest moments, in μB, are 0.81 on H.", "energy_eV": {"HSE06": 473.735}, "of_which_Kumagai_Oba_correction_eV": 0.396}, {"method": "HSE06", "charge": -2, "stable_for_fermi_levels_eV": [6.87, 7.78], "net_spin_μB": 0, "structure": "One O lies between the sites, with 2 Si at 1.60 to 1.78 Å. One B lies on a 4-fold site of Si, with 1 H at 1.20 Å and 3 O at 1.47 to 1.48 Å. One H lies between the sites, with 1 B at 1.20 Å, 4 O at 2.16 to 2.25 Å and 1 Si at 2.51 Å. A 2-fold site of O is empty, 1.57 Å from the O, 1.82 Å from the B and 0.68 Å from the H. Of the host's other atoms, these have drawn together: Si–Si from 3.06 to 2.48 Å.", "energy_eV": {"HSE06": 479.68}, "of_which_Kumagai_Oba_correction_eV": 1.452, "nearest_atoms": ["O -0.71 -1.56 0.14", "B 0.85 1.20 0.36", "H 0.11 0.46 -0.24", "O 1.87 1.68 -0.58", "O 0.04 2.32 0.88", "O 1.54 0.55 1.49", "Si -0.42 -1.67 -1.44", "Si -1.61 -3.09 0.22", "O -1.08 -3.18 -1.43"], "next_state_found": {"method": "HSE06", "higher_by_eV": {"HSE06": 0.47}, "net_spin_μB": 0, "structure": "One B lies between the sites, with 1 H at 1.22 Å and 3 O at 1.44 to 1.48 Å. One H lies between the sites, with 1 B at 1.22 Å, 7 O at 2.15 to 2.52 Å and 1 Si at 2.56 Å. A 4-fold site of Si is empty, 1.16 Å from the B and 2.38 Å from the H. Those two atoms are 1.22 Å apart."}}], "search": {"charges_tried": [-4, -3, -2, -1, 0, 1, 2], "r2SCAN_relaxations_in_the_small_cell": 439, "r2SCAN_relaxations_in_the_main_cell": 39, "HSE06_relaxations": 20}, "host_crystal": {"lattice": "relaxed in r²SCAN", "primitive_cell_Å": ["4.9208 0.0000 0.0000", "-2.4604 4.2615 0.0000", "0.0000 0.0000 5.4165"], "atoms_Å": ["Si 2.3079 0.0000 3.6110", "Si -1.1539 1.9987 1.8055", "Si 1.3064 2.2628 0.0000", "O -1.0889 3.1153 2.9720", "O 0.3069 1.7608 1.1665", "O 0.7820 3.6469 4.7775", "O 3.2424 0.6146 2.4444", "O 1.3715 1.1462 4.2499", "O 2.7673 2.5007 0.6389"], "static_permittivity_in_r2SCAN_xx_yy_zz": [4.4, 4.4, 4.6], "supercells": {"small": {"atoms": 72, "nearest_image_Å": 10.1}, "main": {"atoms": 144, "nearest_image_Å": 13, "matrix": [[-2, 1, 0], [-2, -3, 0], [2, 1, 2]], "k_point": [0.23, -0.23, -0.25]}, "large": {"atoms": 288, "nearest_image_Å": 16.9}}}, "notes_on_the_results": {"notes_with_values_in_HSE06_unless_they_name_another_method": ["B_Si–H_i(-2) was, in r²SCAN, 0.48 eV lower with its parts further apart, which isn't counted.", "B_Si–H_i(-2) has more of the host's atoms off their sites than at 0, so its further carriers may be held by the rearranged host as much as by the defect.", "B_Si(+2) has a state in which atoms of the host have joined or left their sites to take the further holes, which isn't counted. It would lie under the less positive charges for a Fermi level below 0.50 eV."]}, "run_times": ["search of many r²SCAN relaxations, four at a time, in the small cell, 10 runs (72 to 73 atoms): 666 to 2,362 s each on 16 vCPUs (AMD EPYC).", "r²SCAN relaxation, in the main cell, 40 runs: 29 to 294 s each on 8 vCPUs (AMD EPYC).", "HSE06 band edges, in the primitive cell (9 atoms): 14 s on 32 vCPUs (AMD EPYC).", "r²SCAN band edges, in the primitive cell, 2 runs (9 atoms): 5 to 16 s each on 32 vCPUs (AMD EPYC).", "HSE06 relaxation, in the main cell, 21 runs: 5 to 26 s each on one H100.", "HSE06 relaxation, in the main cell, which ended unfinished, 2 runs: 27 to 28 s each on one H100.", "r²SCAN relaxation, in the large cell: 27 s on 32 vCPUs (AMD EPYC).", "r²SCAN relaxation, in the large cell, 3 runs: 6 to 11 s each on one H100.", "PBE0 relaxation, in the main cell, 4 runs: 5 to 9 s each on one H100.", "PBE0 band edges, in the primitive cell (9 atoms): 12 s on 32 vCPUs (AMD EPYC)."]}